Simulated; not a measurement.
{"series": "Rh(hfac)* + O* → Rh* + CF3C(O)2CHC(CF3)O* (hfac is hexafluoroacetylacetonate, C5HO2F6), on the clean faces of conductors", "what_changes": "the face", "about": "These values are gathered from the members' own records, and the series may have further members that aren't given here. A pair of members is compared in the methods that have both. The methods disagree on it if two put it in opposite orders, each by more than any stated margin, and it's otherwise too close to tell if one is within that margin. Signs are counted likewise. A percentage is null where the mean size is within the margin. Agreement between methods doesn't show that they're right.", "quantities": [{"quantity": "the reaction's energy, in eV", "methods_and_checks": ["Plane-wave PAW DFT. rev-vdW-DF2 made the structures and vibrations, from starts that learned potentials proposed, and r²SCAN+rVV10, optB88-vdW and RPBE are single points on those structures. optB88-vdW is close kin to rev-vdW-DF2, so their agreement shows little, and RPBE has no dispersion, so it binds large fragments too weakly. A star marks what is adsorbed. Each fragment is alone in its cell on a clean face, where a film that grows is crowded and rough. Energies are electronic, with no zero-point energy unless they say so. Against 9 binding energies of H, O and small molecules on Ru, Rh and Ir, derived from measurements, the mean absolute error was 0.33 eV (29% of the mean size) in rev-vdW-DF2, 0.49 (43%) in r²SCAN+rVV10, 0.33 (29%) in optB88-vdW and 0.29 (25%) in RPBE. In rev-vdW-DF2, all of them were too strong. RPBE's error is mostly that of NH₃ and two alkanes, which it binds too weakly or not at all. In rev-vdW-DF2, 7 differences between them of over 0.2 eV (0.61 on average) were 25% off, and 100% had the right sign. So rev-vdW-DF2 missed our pass mark (0.2 eV and 25%, with differences under 50% off and 85% right in sign). Trends between faces are barely tested. No measured case had a halogen, a precursor or a large ligand, or was on Mo or a compound. In all 26 whole reactions that were checked against tabulated enthalpies (of metal halides, carbonyls and RuO₄), all four methods put the way from the gaseous precursor to the film too far uphill, by a mean 1.6 to 1.9 eV a molecule (47% to 57% of the mean size). Their spread doesn't show this error, and how it's shared among the steps is unknown."], "members": [{"member": "Rh(100)", "rev-vdW-DF2": 0.61, "r²SCAN+rVV10": 0.69, "optB88-vdW": 0.59, "RPBE": 0.52}, {"member": "Rh(111)", "rev-vdW-DF2": 0.9, "r²SCAN+rVV10": 0.9, "optB88-vdW": 0.94, "RPBE": 0.87}, {"member": "Rh(211)", "rev-vdW-DF2": 0.85, "r²SCAN+rVV10": 0.63, "optB88-vdW": 0.93, "RPBE": 1.54}], "agreement": {"margin": 0.05, "all methods but RPBE": {"on_each_member's_sign": {"agree": 3, "disagree": 0}, "on_each_pair's_order": {"agree": 1, "disagree": 1, "too_close_to_tell": 1}}, "all methods": {"on_each_member's_sign": {"agree": 3, "disagree": 0}, "on_each_pair's_order": {"agree": 1, "disagree": 2}}, "r²SCAN+rVV10 against rev-vdW-DF2": {"on_each_member's_sign": {"agree": 3, "disagree": 0}, "on_each_pair's_order": {"agree": 1, "disagree": 1, "too_close_to_tell": 1}, "mean_difference": -0.0467, "mean_absolute_difference_as_percent_of_the_mean_size": 12.7, "mean_absolute_difference_in_changes_between_members_as_percent_of_their_mean_size": 103.4}, "optB88-vdW against rev-vdW-DF2": {"on_each_member's_sign": {"agree": 3, "disagree": 0}, "on_each_pair's_order": {"agree": 2, "disagree": 0, "too_close_to_tell": 1}, "mean_difference": 0.0333, "mean_absolute_difference_as_percent_of_the_mean_size": 5.9, "mean_absolute_difference_in_changes_between_members_as_percent_of_their_mean_size": 34.5}, "RPBE against rev-vdW-DF2": {"on_each_member's_sign": {"agree": 3, "disagree": 0}, "on_each_pair's_order": {"agree": 2, "disagree": 0, "too_close_to_tell": 1}, "mean_difference": 0.19, "mean_absolute_difference_as_percent_of_the_mean_size": 34.3, "mean_absolute_difference_in_changes_between_members_as_percent_of_their_mean_size": 269.0}}}, {"quantity": "the barrier, as the rise from the reactants to the highest of them, the top and the products, in eV", "methods_and_checks": ["Plane-wave PAW DFT. rev-vdW-DF2 made the structures and vibrations, from starts that learned potentials proposed, and r²SCAN+rVV10, optB88-vdW and RPBE are single points on those structures. optB88-vdW is close kin to rev-vdW-DF2, so their agreement shows little, and RPBE has no dispersion, so it binds large fragments too weakly. A star marks what is adsorbed. Each fragment is alone in its cell on a clean face, where a film that grows is crowded and rough. Energies are electronic, with no zero-point energy unless they say so. Against 15 barriers of small molecules on Ru, Rh, Ir and NiAl, derived from measurements (three are those of functionals that match molecular beams, one of them RPBE), the mean absolute error was 0.41 eV (46% of the mean size) in rev-vdW-DF2, 0.50 (55%) in r²SCAN+rVV10, 0.35 (39%) in optB88-vdW and 0.16 (18%) in RPBE. On average rev-vdW-DF2 put the 7 from the gas 0.56 eV (77%) too low, the 5 splittings on the surface 0.29 eV (31%) too low and the 3 recombinations 0.28 eV (22%) too high. In rev-vdW-DF2, 29 differences between them of over 0.2 eV (0.87 on average) were 58% off, and 86% had the right sign. So rev-vdW-DF2 missed our pass mark (0.2 eV and 25%, with differences under 50% off and 85% right in sign). RPBE met it. Trends between faces are barely tested. No measured case had a halogen, a precursor or a large ligand, or was on Mo or a silicide. In all 26 whole reactions that were checked against tabulated enthalpies (of metal halides, carbonyls and RuO₄), all four methods put the way from the gaseous precursor to the film too far uphill, by a mean 1.6 to 1.9 eV a molecule (47% to 57% of the mean size). Their spread doesn't show this error, and how it's shared among the steps is unknown."], "members": [{"member": "Rh(100)", "rev-vdW-DF2": 1.45, "r²SCAN+rVV10": 1.6, "optB88-vdW": 1.43, "RPBE": 1.3}, {"member": "Rh(111)", "rev-vdW-DF2": 1.49, "r²SCAN+rVV10": 1.6, "optB88-vdW": 1.49, "RPBE": 1.39}, {"member": "Rh(211)", "rev-vdW-DF2": 1.62, "r²SCAN+rVV10": 1.59, "optB88-vdW": 1.6, "RPBE": 1.94}], "agreement": {"margin": 0.05, "all methods but RPBE": {"on_each_member's_sign": {"agree": 3, "disagree": 0}, "on_each_pair's_order": {"agree": 0, "disagree": 0, "too_close_to_tell": 3}}, "all methods": {"on_each_member's_sign": {"agree": 3, "disagree": 0}, "on_each_pair's_order": {"agree": 0, "disagree": 0, "too_close_to_tell": 3}}, "r²SCAN+rVV10 against rev-vdW-DF2": {"on_each_member's_sign": {"agree": 3, "disagree": 0}, "on_each_pair's_order": {"agree": 0, "disagree": 0, "too_close_to_tell": 3}, "mean_difference": 0.0767, "mean_absolute_difference_as_percent_of_the_mean_size": 6.4, "mean_absolute_difference_in_changes_between_members_as_percent_of_their_mean_size": 105.9}, "optB88-vdW against rev-vdW-DF2": {"on_each_member's_sign": {"agree": 3, "disagree": 0}, "on_each_pair's_order": {"agree": 2, "disagree": 0, "too_close_to_tell": 1}, "mean_difference": -0.0133, "mean_absolute_difference_as_percent_of_the_mean_size": 0.9, "mean_absolute_difference_in_changes_between_members_as_percent_of_their_mean_size": 11.8}, "RPBE against rev-vdW-DF2": {"on_each_member's_sign": {"agree": 3, "disagree": 0}, "on_each_pair's_order": {"agree": 2, "disagree": 0, "too_close_to_tell": 1}, "mean_difference": 0.0233, "mean_absolute_difference_as_percent_of_the_mean_size": 12.5, "mean_absolute_difference_in_changes_between_members_as_percent_of_their_mean_size": 276.5}}}]}